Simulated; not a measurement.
{"formula": "Ba3ZrTa4O15", "space_group": "P4/mbm", "property": "effective masses", "method": {"name": "r²SCAN without spin–orbit coupling or phonons, as the bare bands' conductivity masses, averaged over each edge's carriers at 300 K", "program": "The DFT code and BoltzTraP2 26.3.1", "known_error": "In our tests against HSE06 with spin–orbit coupling, r²SCAN's mean masses were 8% off for the electrons of 12 semiconductors and 13% off for the holes of nine, which were mostly too light."}, "notes": ["A carrier's mass is the harmonic mean over directions.", "The distance to the next band is the least at one k-point, among the states within 0.1 eV of the edge.", "Values are capped at 50 mₑ. A heavier mass is only rough, and the interpolation's noise can make it far too light.", "Coordinates of k are in the reciprocal axes of the conventional cell.", "The remaining notes are on the crystal's structure and ground state.", "The gap in r²SCAN is typically 20 to 30% too narrow, by our tests."], "structure": {"cell": {"a": 12.717, "c": 3.997}, "sites": [["Ba", "2a", 0, 0, 0], ["Ba", "4g", 0.1702, 0.6702, 0], ["Zr", "2c", 0, 0.5, 0.5], ["Ta", "8j", 0.0747, 0.2135, 0.5], ["O", "2d", 0, 0.5, 0], ["O", "4h", 0.2832, 0.7832, 0.5], ["O", "8i", 0.0822, 0.2044, 0], ["O", "8j", 0.0105, 0.6646, 0.5], ["O", "8j", 0.0659, 0.8617, 0.5]], "relaxed_in": "r²SCAN", "starting_structure": "a calculated one from the Materials Project"}, "values": {"electron_mass_mₑ": 0.92, "electron_masses_by_direction_mₑ": {"in the ab plane": 3.0, "along c": 0.39}, "electron_density_of_states_mass_mₑ": 2.6, "effective_density_of_conduction_states_at_300_K_per_cm3": 1e+20, "conduction_bottom_at": "near k = (0.17, 0.17, 0)", "distance_to_the_next_conduction_band_eV": 0.0, "hole_mass_mₑ": 0.64, "hole_masses_by_direction_mₑ": {"in the ab plane": "over 50", "along c": 0.21}, "hole_density_of_states_mass_mₑ": 4.0, "effective_density_of_valence_states_at_300_K_per_cm3": 2e+20, "valence_top_at": "near k = (0.17, 0.17, 0)", "distance_to_the_next_valence_band_eV": 0.0}, "ground_state": {"method": "r²SCAN", "program": "dft", "energy_above_hull_meV_per_atom": 21, "magnetic_order": "none"}, "notes_on_the_results": {"notes": ["Holes, whose edge lies at a point near k = (0.17, 0.17, 0): 500 mₑ in the ab plane and 0.21 along c, with a harmonic mean of 0.64. Their density-of-states mass, with all bands and valleys, is 3.99 mₑ. At the edge's own wavevector, the next band lies 0.01 eV lower. Among the states within 0.1 eV of the edge, that vertical distance falls to zero.", "The remaining notes are on the crystal's structure and ground state.", "The crystal's relaxation began in space group P4bm with 46 atoms in the primitive cell, and ended within 0.03 Å of the higher symmetry of space group P4/mbm."]}, "run_times": {"this_property": ["r²SCAN single point with band energies, 6 runs (46 atoms, 16 k-points): from 23 s (bands at 21 k-points) to 3.6 min (bands at 320 k-points) on 16 vCPUs, summing to 10 min.", "r²SCAN single point with band energies (46 atoms, 16 k-points, bands at 1 k-point): 20 s on 4 vCPUs (AMD EPYC).", "BoltzTraP2, band interpolation and Boltzmann transport (46 atoms, 12 bands, 330 irreducible k-points): 9 s on 4 vCPUs (AMD EPYC).", "Together these used 2.8 vCPU-hours."]}}